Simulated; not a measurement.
{"formula": "Pr4V5Si4O22", "space_group": "P-1", "property": "magnetic ground state among collinear orders", "method": {"name": "r²SCAN+U (U = 1 eV on V)", "program": "our DFT code", "known_error": "On oxides and halides with a U in our tests, it told rightly whether a magnet has a net moment or is an antiferromagnet in 158 of 184, missed measured ordered moments by 0.3 μB on average, and gave an order to 10 of 11 that really have none. Its competing phases and elements may have used one too. Put on one zero, their energies agreed within 0.13 meV per atom in nine of ten, but about one magnetic run in fifty ended in another state."}, "notes": ["The moments are spins alone, and a site's is that within a sphere whose radius is about 0.4 of its atom's shortest bond.", "A label such as V1 counts that element's sites, in the structure's order.", "Pr is calculated as trivalent, with its 4f electrons held in the core, so their moment and levels are left out. Its PAW file is pslibrary's, regenerated with an added f projector that was set by agreement with VASP.", "Pr's filled 4f level can really lie above the anions' bands, and narrow the gap greatly.", "In our tests on oxides, the gap in r²SCAN with a U missed measured ones by 0.5 eV on average, and was about as often too wide as too narrow.", "With a U, an order of the d orbitals can distort a crystal far more than it really does."], "caution": "Some of these results are doubtful; see the notes after them.", "values": {"magnetic_order_without_4f_moments": "ferromagnetic", "kind_of_order_is_decided_in_this_method": false, "net_moment_without_4f_moments_μB_per_formula_unit": 9.0, "magnetisation_without_4f_moments_T": 0.25, "site_moments_without_4f_moments_μB": {"V1": 1.41, "V4": 1.14, "V2": 1.53, "V3": 1.44, "V5": 1.49}, "list_of_orders": [{"order": "parallel spins", "energy_meV_per_magnetic_atom": 0}, {"order": "spins opposed in none of the V1–V4 pairs at 2.81 Å, none of the V1–V3 pairs at 3.63 Å, none of the V4–V5 pairs at 3.63 Å, none of the V1–V5 pairs at 3.65 Å and half of the V1–V2 pairs at 5.55 Å", "energy_meV_per_magnetic_atom": 0.2}, {"order": "spins opposed in none of the V1–V4 pairs at 2.81 Å, none of the V1–V3 pairs at 3.63 Å, none of the V4–V5 pairs at 3.63 Å, none of the V1–V5 pairs at 3.65 Å and all of the V1–V2 pairs at 5.55 Å", "energy_meV_per_magnetic_atom": 0.3}, {"order": "spins opposed in all of the V1–V4 pairs at 2.81 Å, all of the V1–V3 pairs at 3.63 Å, none of the V4–V5 pairs at 3.63 Å, all of the V1–V5 pairs at 3.65 Å and all of the V1–V2 pairs at 5.55 Å", "energy_meV_per_magnetic_atom": 32}]}, "structure": {"cell": {"a": 5.627, "b": 7.264, "c": 11.09, "alpha": 80.19, "beta": 89.73, "gamma": 67.57}, "sites": [["Pr", "2i", 0.1349, 0.713, 0.2573], ["Pr", "2i", 0.4182, 0.1446, 0.2516], ["V", "1a", 0, 0, 0], ["V", "1b", 0, 0, 0.5], ["V", "1c", 0, 0.5, 0], ["V", "1d", 0.5, 0, 0], ["V", "1e", 0.5, 0.5, 0], ["Si", "2i", 0.202, 0.5921, 0.73], ["Si", "2i", 0.3646, 0.2761, 0.5432], ["O", "2i", 0.0132, 0.4498, 0.1835], ["O", "2i", 0.0688, 0.8216, 0.6598], ["O", "2i", 0.1504, 0.6996, 0.0144], ["O", "2i", 0.2083, 0.1264, 0.5827], ["O", "2i", 0.238, 0.044, 0.8692], ["O", "2i", 0.2534, 0.4345, 0.637], ["O", "2i", 0.2725, 0.9567, 0.1287], ["O", "2i", 0.3206, 0.3772, 0.4023], ["O", "2i", 0.3327, 0.8492, 0.4092], ["O", "2i", 0.3605, 0.2871, 0.021], ["O", "2i", 0.4641, 0.5487, 0.8088]], "relaxed_in": "r²SCAN+U (U = 1 eV on V)", "starting_structure": "a calculated one from the Materials Project"}, "ground_state": {"method": "r²SCAN+U", "program": "our DFT code", "energy_above_hull_meV_per_atom": 0}, "notes_on_the_results": {"notes": ["By their coarse meshes of k-points, the list's energies can be several meV off.", "The crystal's relaxation began in space group C2/m with 35 atoms in the primitive cell, and didn't keep that symmetry.", "The magnetic order is undecided, since the lowest states are too close to rank with confidence. One of them has a net moment of 5.0 μB per formula unit, and the values are for another.", "This is the lowest state found from 44 collinear starts. The list's distances and energies, per V, are from rougher runs with fewer k-points, on the structure relaxed from parallel spins. The list leaves out further states, from +13.8 up.", "The electrons with a U may settle in several states, and this is the lowest that a search found in this cell. The orbitals with a U have less symmetry than the starting structure, and the atoms were free to follow."]}}